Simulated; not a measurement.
{"material": "ScSn₂ on BP(001)", "family": "metallic compounds on III–V and II–VI semiconductors", "design": {"semiconductor": "BP", "face": "(001)", "contact": "ScSn2"}, "name": "ScSn₂ on BP(001)", "semiconductor": "BP", "semiconductor_face": "(001)", "contact": "ScSn2", "contact_structure": "relaxed from COD 2003934", "contact_space_group": "I4_1/amd", "spin": "none, so any magnetic order is left out", "terminating_element": null, "segregated_element": null, "method": "Periodic cells of alternating semiconductor and contact, each with two interfaces and its own orientation of the contact, which takes the strain. The learned potential PET-MAD chose each cell's endings and arrangement. Our DFT code then relaxed all but the semiconductor's middle in r²SCAN (PAW, 480 eV). A barrier joins r²SCAN's Fermi level to the bulk's HSE06 band edges through the electrostatic potential in that middle, with spin–orbit coupling in the valence edge. It and the interface energy are means of the cell's two interfaces. The interface energy is against the bulk semiconductor and the strained contact, whose strain energy is the learned potential's, at the chemical potentials given, which are in the middle of any range that is left free, and against the pure element for any added atoms. That with no reservoir has each cell at the potentials that favour it least, of those that the two crystals allow. A relaxation has settled once its forces are under 0.12 eV/Å and the next step promises under 0.03 eV, or once they are under 0.35 eV/Å and two steps have gained under 0.03 eV.", "check_against_measurements": {"summary": "This method failed its comparison with measurements on such contacts. Against 47 published barriers of cleanly laid contacts on III–V crystals, nearly all pure metals and two on an antimony-covered face, it was 0.30 eV off (root mean square), and 0.19 eV too low on average. The difference between two contacts on one crystal was 0.22 eV off, which is worse than the 0.17 eV of predicting none, though the difference between two semiconductors under one metal did beat that. These compounds, the ordered alloys and interface energies are unchecked. So these values are this method's, and aren't known to be a real contact's.", "properties": {}}, "notes": ["with one cell, the barrier is that of the arrangement found, and another search could give a different one", "every interface is clean and at 0 K; the search lets the outer 3 to 4 Å of each crystal mix, which for a reactive metal can take up most or all of the contact, as that may be only 11 Å thick", "the search is short and can miss the lowest arrangement, and the barriers have no image lowering or band bending", "the k-mesh is shifted to leave out the zone's centre, so states at a band's very edge aren't sampled; a negative barrier means that the Fermi level lies in the band, and its size is rough", "VASP supplied the band edges' small steps from the k-mesh to the true extrema, and the spin–orbit shift"], "caution": "Some of these results are doubtful; see the notes after them.", "electron_barrier_eV": 1.03, "hole_barrier_eV": 0.92, "hse06_band_gap_eV": 1.95, "interface_energy_J_per_m2": 0.55, "interface_energy_with_no_reservoir_J_per_m2": 1.43, "values_are": "means over the cells", "cells_without_a_result": 0, "barrier_standard_error_eV": 0.27, "barrier_standard_error_is": "from the difference between a cell's two interfaces", "chemical_potentials_against_the_elements_eV": {"B": -0.48, "P": -0.48, "Sc": -0.85, "Sn": -0.43}, "cells": [{"contact_face": "(001)", "contact_strains_percent": [6.9, 6.9], "area_angstrom2": 41.1, "formula": "B36P40Sc15Sn24", "electron_barrier_eV": 1.03, "hole_barrier_eV": 0.92, "interface_energy_J_per_m2": 0.55, "rough_electron_barriers_at_the_semiconductors_upper_and_lower_faces_from_the_field_in_its_middle_eV": [0.75, 1.3], "k_mesh": [4, 4, 1], "largest_force_eV_per_angstrom": 0.047, "relaxation_settled": true, "thickest_mixed_layer_angstrom": 0.0, "contact_atoms": 39, "contact_atoms_over_3.6_angstrom_from_the_semiconductors": 32, "structure_from_the_learned_potential": {"lattice_angstrom": [[6.409, 0.0, 0.0], [0.0, 6.409, 0.0], [-1.606, -0.019, 46.304]], "species": ["Sc", "Sc", "Sn", "Sn", "Sc", "Sc", "Sn", "Sn", "P", "P", "P", "P", "B", "B", "B", "B", "P", "P", "P", "P", "B", "B", "B", "B", "P", "P", "P", "P", "B", "B", "B", "B", "P", "P", "P", "P", "B", "B", "B", "B", "P", "P", "P", "P", "B", "B", "B", "B", "P", "P", "P", "P", "B", "B", "B", "B", "P", "P", "P", "P", "B", "B", "B", "B", "P", "P", "P", "P", "B", "B", "B", "B", "P", "P", "P", "P", "B", "B", "B", "B", "P", "P", "P", "P", "Sc", "Sc", "Sc", "Sn", "Sn", "Sn", "Sn", "Sc", "Sc", "Sn", "Sn", "Sn", "Sn", "Sc", "Sc", "Sn", "Sn", "Sn", "Sn", "Sc", "Sc", "Sn", "Sn", "Sn", "Sn", "Sc", "Sc", "Sn", "Sn", "Sn", "Sn"], "cartesian_positions_angstrom": [[6.422, 0.008, -15.264], [3.218, 3.212, -15.264], [3.212, 0.006, -14.754], [6.417, 3.21, -14.754], [1.61, 1.611, -12.545], [4.815, 4.815, -12.544], [1.617, 4.812, -12.727], [4.822, 1.607, -12.727], [4.809, 5.984, -10.184], [1.605, 2.779, -10.184], [4.808, 3.632, -10.186], [1.604, 0.427, -10.187], [6.411, 6.409, -9.089], [3.206, 3.205, -9.088], [0.002, 3.206, -9.088], [3.206, 6.41, -9.088], [0.066, 4.807, -7.945], [6.348, 1.603, -7.946], [3.144, 4.808, -7.945], [3.271, 1.603, -7.945], [4.809, 4.808, -6.844], [1.604, 1.603, -6.844], [1.604, 4.808, -6.764], [4.81, 1.604, -6.764], [1.604, 0.011, -5.67], [1.604, 3.194, -5.67], [4.808, -0.01, -5.671], [4.808, 3.216, -5.67], [3.206, 3.205, -4.533], [3.206, 0.0, -4.534], [6.41, 3.205, -4.534], [6.41, 0.0, -4.534], [3.205, 4.807, -3.399], [3.205, 1.602, -3.399], [6.409, 4.807, -3.399], [6.409, 1.602, -3.399], [4.807, 1.602, -2.266], [4.807, 4.807, -2.266], [1.602, 1.602, -2.266], [1.602, 4.807, -2.266], [4.807, 3.205, -1.133], [4.807, 0.0, -1.133], [1.602, 3.205, -1.133], [1.602, 0.0, -1.133], [0.0, 0.0, 0.0], [0.0, 3.205, 0.0], [3.205, 0.0, 0.0], [3.205, 3.205, 0.0], [0.0, 1.602, 1.133], [0.0, 4.807, 1.133], [3.205, 1.602, 1.133], [3.205, 4.807, 1.133], [1.602, 4.807, 2.266], [1.602, 1.602, 2.266], [4.807, 4.807, 2.266], [4.807, 1.602, 2.266], [1.602, 0.0, 3.399], [1.602, 3.205, 3.399], [4.807, 0.0, 3.399], [4.807, 3.205, 3.399], [3.204, 3.205, 4.539], [3.204, 0.0, 4.529], [0.0, 3.205, 4.539], [-0.0, 0.0, 4.529], [3.204, 4.816, 5.669], [3.204, 1.592, 5.669], [-0.001, 4.816, 5.669], [-0.001, 1.592, 5.67], [1.601, 1.591, 6.808], [1.601, 4.818, 6.807], [4.806, 4.82, 6.806], [4.805, 1.59, 6.808], [4.804, 3.205, 7.897], [1.601, 3.204, 7.902], [1.601, 6.409, 7.971], [4.804, -0.0, 7.975], [6.388, 3.205, 9.024], [3.221, 3.208, 9.025], [0.004, -0.0, 9.129], [3.195, 0.0, 9.133], [0.053, 4.755, 10.234], [0.051, 1.652, 10.235], [3.142, 4.756, 10.238], [3.145, 1.654, 10.235], [4.808, 6.404, 11.469], [1.6, 3.199, 11.682], [4.803, 3.203, 11.808], [0.009, 4.844, 13.908], [3.195, 1.56, 13.91], [0.004, 1.566, 13.931], [3.197, 4.834, 13.93], [1.603, -0.003, 16.111], [4.807, 3.201, 16.173], [1.602, 3.2, 16.614], [4.806, -0.005, 16.647], [6.414, 1.602, 18.591], [3.199, 4.796, 18.591], [3.196, 1.592, 19.003], [6.417, 4.811, 19.003], [1.619, 0.012, 21.312], [4.825, 3.217, 21.306], [1.62, 3.219, 21.32], [4.823, 0.015, 21.32], [3.214, 4.809, 23.61], [6.417, 1.606, 23.611], [6.418, 4.81, 24.055], [3.213, 1.604, 24.055], [1.605, 3.2, 26.02], [4.81, -0.004, 26.021], [1.605, -0.001, 26.457], [4.81, 3.203, 26.457], [3.225, 4.816, 28.754], [6.429, 1.611, 28.754], [6.43, 4.812, 28.772], [3.225, 1.608, 28.772]]}, "structure_relaxed_in_r2scan": {"lattice_angstrom": [[6.409, 0.0, 0.0], [0.0, 6.409, 0.0], [-1.6, -0.005, 46.368]], "species": ["Sc", "Sc", "Sn", "Sn", "Sc", "Sc", "Sn", "Sn", "P", "P", "P", "P", "B", "B", "B", "B", "P", "P", "P", "P", "B", "B", "B", "B", "P", "P", "P", "P", "B", "B", "B", "B", "P", "P", "P", "P", "B", "B", "B", "B", "P", "P", "P", "P", "B", "B", "B", "B", "P", "P", "P", "P", "B", "B", "B", "B", "P", "P", "P", "P", "B", "B", "B", "B", "P", "P", "P", "P", "B", "B", "B", "B", "P", "P", "P", "P", "B", "B", "B", "B", "P", "P", "P", "P", "Sc", "Sc", "Sc", "Sn", "Sn", "Sn", "Sn", "Sc", "Sc", "Sn", "Sn", "Sn", "Sn", "Sc", "Sc", "Sn", "Sn", "Sn", "Sn", "Sc", "Sc", "Sn", "Sn", "Sn", "Sn", "Sc", "Sc", "Sn", "Sn", "Sn", "Sn"], "cartesian_positions_angstrom": [[6.418, 0.002, -15.362], [3.213, 3.207, -15.358], [3.212, 0.004, -14.885], [6.417, 3.208, -14.893], [1.608, 1.604, -12.609], [4.812, 4.81, -12.609], [1.61, 4.806, -12.82], [4.819, 1.606, -12.82], [4.811, 5.958, -10.184], [1.606, 2.753, -10.184], [4.803, 3.659, -10.183], [1.597, 0.454, -10.184], [6.409, 6.409, -9.103], [3.204, 3.206, -9.104], [-0.001, 3.204, -9.109], [3.203, 6.409, -9.11], [0.065, 4.806, -7.957], [6.344, 1.603, -7.956], [3.139, 4.808, -7.958], [3.27, 1.602, -7.96], [4.806, 4.806, -6.856], [1.604, 1.601, -6.856], [1.602, 4.806, -6.774], [4.806, 1.601, -6.775], [1.601, 0.01, -5.678], [1.602, 3.193, -5.677], [4.808, -0.011, -5.678], [4.807, 3.214, -5.678], [3.205, 3.204, -4.537], [3.204, 0.0, -4.538], [6.409, 3.205, -4.537], [6.409, -0.0, -4.536], [3.205, 4.807, -3.399], [3.205, 1.602, -3.399], [6.409, 4.807, -3.399], [6.409, 1.602, -3.399], [4.807, 1.602, -2.266], [4.807, 4.807, -2.266], [1.602, 1.602, -2.266], [1.602, 4.807, -2.266], [4.807, 3.205, -1.133], [4.807, 0.0, -1.133], [1.602, 3.205, -1.133], [1.602, 0.0, -1.133], [0.0, 0.0, 0.0], [0.0, 3.205, 0.0], [3.205, 0.0, 0.0], [3.205, 3.205, 0.0], [0.0, 1.602, 1.133], [0.0, 4.807, 1.133], [3.205, 1.602, 1.133], [3.205, 4.807, 1.133], [1.602, 4.807, 2.266], [1.602, 1.602, 2.266], [4.807, 4.807, 2.266], [4.807, 1.602, 2.266], [1.602, 0.0, 3.399], [1.602, 3.205, 3.399], [4.807, 0.0, 3.399], [4.807, 3.205, 3.399], [3.206, 3.205, 4.545], [3.203, 0.0, 4.533], [-0.002, 3.205, 4.545], [0.001, -0.0, 4.533], [3.206, 4.818, 5.679], [3.206, 1.592, 5.678], [-0.001, 4.818, 5.679], [-0.001, 1.592, 5.678], [1.603, 1.595, 6.816], [1.603, 4.814, 6.817], [4.807, 4.822, 6.819], [4.808, 1.587, 6.818], [4.808, 3.204, 7.908], [1.603, 3.204, 7.927], [1.603, 6.41, 7.976], [4.808, 0.0, 8.001], [6.387, 3.206, 9.041], [3.229, 3.203, 9.041], [0.028, 0.002, 9.149], [3.178, -0.001, 9.149], [0.09, 4.764, 10.253], [0.09, 1.649, 10.251], [3.117, 4.76, 10.251], [3.117, 1.646, 10.253], [4.808, 6.409, 11.454], [1.603, 3.206, 11.719], [4.807, 3.204, 11.546], [-0.016, 4.813, 13.994], [3.221, 1.593, 13.994], [-0.013, 1.578, 13.963], [3.219, 4.828, 13.963], [1.604, -0.0, 16.202], [4.81, 3.204, 16.267], [1.605, 3.204, 16.559], [4.81, -0.0, 16.585], [6.429, 1.597, 18.605], [3.19, 4.812, 18.605], [3.2, 1.591, 19.039], [6.422, 4.821, 19.039], [1.611, 0.004, 21.346], [4.815, 3.208, 21.342], [1.61, 3.209, 21.328], [4.815, 0.004, 21.331], [3.204, 4.816, 23.597], [6.426, 1.598, 23.597], [6.414, 4.807, 24.035], [3.22, 1.608, 24.034], [1.609, 3.204, 26.042], [4.814, -0.0, 26.045], [1.611, 0.001, 26.428], [4.815, 3.206, 26.43], [3.216, 4.809, 28.735], [6.415, 1.604, 28.735], [6.422, 4.808, 28.75], [3.212, 1.603, 28.75]]}}], "notes_on_the_results": {"notes": ["in cell 1 the two interfaces together are rich in the semiconductor's anions, as the search could choose among a face's endings and add atoms; a real contact with fewer to draw on could have another barrier", "the search could add or remove atoms at the chemical potentials given, as if from a reservoir, and the interface energy includes what that gained; had the two crystals been their only source, with pure elements left over, the same cells would give 1.43 J/m², or less if those elements reacted in turn"]}, "run_times": ["structure search with the learned potential PET-MAD (115 atoms): 591 s on 16 vCPUs (AMD EPYC).", "r²SCAN relaxation in our DFT code (115 atoms): 136 s on 16 vCPUs (AMD EPYC).", "r²SCAN single point in our DFT code (115 atoms): 307 s on 16 vCPUs (AMD EPYC)."]}